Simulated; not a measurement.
{"formula": "Ta3NbV8", "space_group": "P3m1", "property": "orbital make-up of the electronic states", "method": {"name": "r²SCAN, with Löwdin's projections of the states", "program": "our DFT code", "known_error": "In our tests on 61 crystals, our DFT code and VASP agreed within 0.05 eV on a centre and 1 point on a share nine times in ten, but another choice of orbitals often changes a share by 10 to 60% of itself, and typically moves a centre by 0.1 eV, or by 0.3 for an early metal's d and 0.7 for a metal's p."}, "notes": ["Our DFT code projects the states on free atoms' orbitals, made orthogonal by Löwdin's method, and our own script averages over energy, so counts and shares are approximate.", "A shell's centre is the mean energy of the middle 80% of its filled states, over all its element's atoms, and its marks are the means around their 10% and 90% points. Its count includes its share of the bonds, so a formally empty shell has one too.", "Energies are from the Fermi level, and states are counted down to −17 eV. A shell may have gaps between its marks, so its centre is a mean and needn't be a level. Weight in a distant band can pull a mark far out, and the centre too.", "Densities of states are of both spins, and are converged to about 5%, except beside narrow peaks and in dips. Those at the Fermi level are averaged over about 0.1 eV, so beside a steep edge they take in its tail.", "The rest of the states lies in shells that aren't named, such as most elements' outer s, or in no orbital, as between the atoms. Most metals' empty p shells aren't projected on, so their neighbours' counts and shares take in part of that weight.", "These states are calculated without spin–orbit coupling, which would split Ta 5d."], "values": {"filled_shells": {"Ta 5d": {"electrons_per_atom": 4.0, "centre_eV": -1.52, "lower_mark_eV": -3.3, "upper_mark_eV": -0.4}, "Nb 4d": {"electrons_per_atom": 4.3, "centre_eV": -1.52, "lower_mark_eV": -3.3, "upper_mark_eV": -0.5}, "V 3d": {"electrons_per_atom": 4.0, "centre_eV": -1.28, "lower_mark_eV": -3.1, "upper_mark_eV": -0.3}}, "states_at_the_fermi_level_per_eV_per_atom": 0.8, "mean_states_per_eV_per_atom_in_ranges_from_the_fermi_level": {"−1.5 to 0 eV": 1.87, "−0.3 to 0 eV": 1.26, "0 to 0.3 eV": 0.58, "0 to 1.5 eV": 0.77}, "shares_at_the_fermi_level_percent": {"V 3d": 64, "Ta 5d": 14, "Nb 4d": 4, "the rest": 18}, "states_at_the_fermi_level_per_eV_per_atom_of_its_element": {"Ta 5d": 0.45, "Nb 4d": 0.37, "V 3d": 0.77}}, "structure": {"cell": {"a": 5.071, "c": 8.056}, "sites": [["Ta", "1a", 0, 0, 0], ["Ta", "1a", 0, 0, 0.3752], ["Ta", "1b", "1/3", "2/3", 0.4984], ["Nb", "1b", "1/3", "2/3", 0.8758], ["V", "1c", "2/3", "1/3", 0.437], ["V", "1c", "2/3", "1/3", 0.9371], ["V", "3d", 0.4971, 0.5029, 0.1877], ["V", "3d", 0.8364, 0.1636, 0.6866]], "relaxed_in": "r²SCAN", "starting_structure": "a calculated one from the Open Quantum Materials Database"}, "ground_state": {"method": "r²SCAN", "program": "our DFT code", "energy_above_hull_meV_per_atom": 0, "magnetic_order": "none"}, "notes_on_the_results": {"notes": ["Within 1.5 eV of the Fermi level the density of states, per eV and atom and averaged over about 0.1 eV, is highest (2.43) at −0.75 eV. It stays above half of that from −1.63 to −0.12 eV, which reaches beyond those 1.5 eV. Within 1.5 eV of the Fermi level it is lowest (0.45) at +0.50 eV."]}, "run_times": {"this_property": ["Our DFT code, r²SCAN single point with density of states (12 atoms, 320 k-points, 1,800-point k-mesh for the density of states): 54 s on 16 vCPUs (AMD EPYC)."]}}